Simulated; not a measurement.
{"formula": "In2TiO5", "space_group": "Pnma", "property": "point defect", "of": {"defect": "Sn on In's site", "site": ["In", "4c", 0.1725, 0.25, 0.7395]}, "method": {"name": "r²SCAN supercell at one k-point, searched from several starting structures in PBEsol, corrected for its size, and set against HSE06's band edges", "program": "VASP 6.6.1, with our DFT code for the band edges and the permittivity, and pydefect 0.10.1 for the correction", "known_error": "Twenty donors' levels were 0.15 eV from measured ones on average, but the seven deeper than 0.1 eV were 0.4 off and the worst 1.4; formation energies were 0.5 eV off for Schottky and Frenkel pairs, nearly all in halides, and a like calculation of neutral oxygen vacancies was 0.8 eV off."}, "notes": ["Only the nearest neighbours are listed, so longer bonds may be left out. In such a compound of Ti, HSE06's gap may be too wide as well as too narrow, and the levels' depths err with it. The edges' error also passes into the formation energies of charged states, and of those with a shallow or localised carrier.", "The remaining notes are on the crystal's structure and ground state.", "The gap in r²SCAN is typically 20 to 30% too narrow, by our tests."], "caution": "Some of these results are doubtful; see the notes after them.", "structure": {"cell": {"a": 7.277, "b": 3.5, "c": 14.955}, "sites": [["In", "4c", 0.0999, 0.25, 0.0835], ["In", "4c", 0.1725, 0.25, 0.7395], ["Ti", "4c", 0.1088, 0.25, 0.4222], ["O", "4c", 0.2411, 0.25, 0.3195], ["O", "4c", 0.3464, 0.25, 0.4957], ["O", "4c", 0.3714, 0.25, 0.1487], ["O", "4c", 0.4264, 0.25, 0.9545], ["O", "4c", 0.4391, 0.25, 0.6756]], "relaxed_in": "r²SCAN", "starting_structure": "a calculated one from the Materials Project"}, "values": {"host_band_gap_eV": 3.69, "stable_charges": [1, 0], "transition_levels": [{"charges": "+1/0", "above_valence_band_eV": 3.68, "below_conduction_band_eV": 0.01, "kind": "shallow donor"}], "formation_energy_with_fermi_level_at_valence_band_top_eV": {"+1": -3.06, "0": 0.62}, "formation_energy_with_fermi_level_in_mid_gap_eV": -1.22, "growth_for_these_energies": {"favours_the_defect": "most", "chemical_potentials_from_elements_at_0_K_eV": {"Sn": 0.0, "In": -0.42}, "in_equilibrium_with": ["elemental Sn", "solid TiO₂ from the Materials Project", "solid SnO₂ from the Materials Project"]}}, "ground_state": {"method": "r²SCAN", "program": "our DFT code", "energy_above_hull_meV_per_atom": 0, "magnetic_order": "none"}, "notes_on_the_results": {"notes": ["Charges from +1 to −1 were calculated, in a supercell of 128 atoms whose images lie 10.1 Å apart. There, at one mean-value k-point, away from Γ, VASP relaxed ten defect structures with PBEsol, and then, with r²SCAN, the best at each charge that the defect held. A relaxation stops, often at its first step in the second functional, once it is predicted to gain under 4 meV more in the first or 8 meV in the second, and that gain is counted. One that runs out of steps may have up to 50 meV left. The size correction (after Kumagai and Oba) uses a static permittivity of 18 to 28 by axis. Of two sites it is on the one that is lowest at a charge of +1, by 0.09 eV in PBEsol. Its other charges were started only there, and on another site its levels may differ.", "Aligned by the mean electrostatic potential, HSE06's valence-band top lies 0.70 eV below r²SCAN's, and its conduction-band bottom 0.25 eV above r²SCAN's, whose gap is 2.74 eV with the supercell's settings. Unless it is said below, a deep level stays put while those edges move, so its depth changes by that edge's shift.", "The level (+1/0) is shallow: no deeper state of its electron was found by a search that began in PBEsol, and a hydrogen-like model with a calculated band mass of 0.32 free-electron masses binds it by under 0.01 eV.", "At a charge of +1, it has 6 O at 2.06 to 2.13 Å, where In had 6 O at 2.12 to 2.24 Å.", "At a charge of −1 the extra electrons spread widely from each of the search's usual starting structures that settled in PBEsol, whose conduction band lies too low. So four distorted starting structures were relaxed again at a k-point where that band lies 0.78 eV higher. The lowest structure that kept those electrons localised was relaxed in r²SCAN at the usual k-point, and kept them there too.", "With the Fermi level at the valence-band top, the formation energy is 4.79 eV at a charge of −1. By these runs that charge is never stable, and in a larger cell the defect may not keep it.", "O₂ is taken as no richer than at 1000 K and 1 bar, and all else is at 0 K. With the Fermi level less than 3.06 eV above the valence-band top its energy is below zero, so it would form until it had pushed the Fermi level back."]}, "run_times": {"this_property": ["Our DFT code, r²SCAN single point (32 atoms, 30 k-points): 18 s on 4 vCPUs (AMD EPYC).", "Our DFT code, HSE06 single point with band energies (32 atoms, 30 k-points, bands at 3 k-points): 3.9 min on 16 vCPUs (AMD EPYC).", "Our DFT code, r²SCAN single point with band energies (32 atoms, 64 k-points, bands at 4 k-points): 13 s on 16 vCPUs (AMD EPYC).", "Our DFT code, r²SCAN DFPT Γ-point phonons, permittivity and Born charges with their ground state (32 atoms, 42 k-points, further k-points of its own for the field's response): 1.8 min on 16 vCPUs (AMD EPYC).", "pydefect, finite-size charge corrections, 16 runs: 2 to 4 s each on 4 vCPUs, summing to 40 s.", "Its runs, timed or not, include those on the perfect crystal, and any on an element, but not those behind its hull of competing phases."]}}